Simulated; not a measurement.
{"formula": "SrCuIrO5", "space_group": "C2/c", "property": "lattice thermal conductivity", "of": {"temperature_K": 300}, "method": {"name": "harmonic phonons by finite displacements in r²SCAN", "program": "Our DFT code for the forces and phonopy 4.13 for the interpolation, with our own scripts for the force constants and sums", "known_error": "In our tests of r²SCAN, 11 of 136 crystals with a measured structure had an imaginary mode, and in 7 crystals whose lowest mode was at 20i to 73i cm⁻¹, VASP's lay within 9 cm⁻¹ of it."}, "notes": ["The electrons are smeared by 0.15 eV, which weakens any anomaly that comes from the Fermi surface.", "The k-points can move a metal's low modes far: in our tests a denser mesh raised one by half in one metal, and made a large imaginary one real in another.", "The spectrum is that of this magnetic state, and weak moments that the real metal lacks could hide an instability.", "Wavevectors q are in the reciprocal axes of the conventional cell. After ≡ comes the shortest equivalent one.", "The values leave out spin–orbit coupling.", "The remaining notes are on the crystal's structure and ground state.", "r²SCAN binds monovalent Cu in oxides too weakly against divalent Cu and the metal, by about 0.1 eV for each Cu atom in our test against measurement. So it makes Cu₂O unstable against CuO and Cu, though the real one is stable.", "Without a U, r²SCAN can turn an insulating oxide or halide with moments into a metal.", "The magnetic orders were compared without spin–orbit coupling, which is strong on Ir, and can change which is lowest.", "r²SCAN can give a metal moments that are too large, or that the real one lacks, and can choose the wrong order."], "caution": "Some of these results are doubtful; see the notes after them.", "structure": {"cell": {"a": 6.293, "b": 9.405, "c": 7.209, "beta": 108.37}, "sites": [["Sr", "4e", 0, 0.3402, 0.25], ["Cu", "4e", 0, 0.6829, 0.25], ["Ir", "4a", 0, 0, 0], ["O", "4e", 0, 0.0743, 0.25], ["O", "8f", 0.0873, 0.1882, 0.5919], ["O", "8f", 0.19, 0.4459, 0.9436]], "relaxed_in": "r²SCAN", "starting_structure": "a calculated one from the Alexandria database"}, "values": {"conductivity_W_per_m_K": null}, "ground_state": {"method": "r²SCAN", "program": "our DFT code", "energy_above_hull_meV_per_atom": 62, "magnetic_order": "antiferromagnetic"}, "notes_on_the_results": {"notes": ["No conductivity was calculated, since the Boltzmann equation needs every phonon to be real.", "The imaginary modes weren't calculated again with more k-points, although too few can make one where the bands are steep.", "There are imaginary modes at 1 of the 6 wavevectors that were calculated. The lowest calculated mode is 50i cm⁻¹ at the zone-boundary point q = (1, 0, 0) ≡ (0, 1, 0). It has 55% of its kinetic energy on Sr, 25% on Cu and 20% on O. So in r²SCAN the crystal would distort at 0 K, but that functional can invent such a mode in a magnetic metal. In our test it gave a stable ferromagnet (hcp Co) a mode of about 250i cm⁻¹ in two codes, where PBEsol has a real one at 266 cm⁻¹.", "The remaining notes are on the crystal's structure and ground state.", "Spin–orbit coupling takes the ground state's density of states at the Fermi level from 0.17 to 0.28 per eV per atom."]}, "run_times": {"this_property": ["Our DFT code, r²SCAN single point, 122 runs (spin-polarised): from 21 s (32 atoms, 96 k-points) to 3.8 min (64 atoms, 48 k-points) on 16 vCPUs, summing to 2.5 h.", "phonopy, phonon spectrum and thermal properties from given force constants (16 atoms): 3 s on 4 vCPUs (AMD EPYC).", "phonopy, phonon density of states from given force constants (16 atoms): 2 s on 4 vCPUs (AMD EPYC).", "Together these used 40 vCPU-hours."]}}